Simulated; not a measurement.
{"material": "amorphous SiO₂/largely crystalline HfO₂ with an oxide layer of 75% Sr and 25% In", "family": "dipole layers between amorphous silica and largely crystalline hafnia", "design": {"dopant": "Sr", "codopant": "In", "share": 25}, "added_cations_1e14_per_cm2": {"In": 1.81, "Sr": 5.44}, "method": "Learned potentials made this structure. NEP89 quenched the two films, and PET-MAD relaxed them, and then, with every mass set to 25 u, melted the middle of the stack at 5000 K, held it at 3200 K for 4.5 ps, cooled it to 1400 K in 9 ps and then to 100 K, and relaxed it. r²SCAN at 500 eV (PAW, Γ point, dipole correction) then relaxed it for up to 12 steps, towards 0.12 eV/Å. Atoms tagged 0 stayed where the potentials put them, and those tagged 2 moved as one body. The undoped stacks' and crystalline oxides' values were calculated beforehand in the DFT code, with the same PAW files. A threshold shift is the vacuum step of a blank, which is the same stack with a layer of HfO₂, less this stack's.", "check_against_measurements": "This method missed its check: for six elements, differences between mean shifts were 0.32 V off, where 0.25 was allowed and predicting no change gives 0.44. That supports a large change's direction, and not its size. The other quantities are unchecked. No measured shift was compared for In. Measured with Sr alone, in other stacks: the most negative of five caps of unknown dose (Kirsch et al., Applied Physics Letters, 2008), whose shifts were 0.25 to 0.6 V in size (Sivasubramani et al., VLSI Symposium 2007).", "limits": "There is no silicon channel, gate metal or fixed charge, and the layer was put at the interface by hand. The potentials have no explicit long-range electrostatics. PET-MAD's energies favour large dipoles more than r²SCAN's do, so it probably exaggerates differences between layers. The slab's free faces can set its gap. The melt's height is fixed by an assumed volume for each oxide, which the added thickness mostly repeats.", "note": "This is one small glass. Its step scatters from glass to glass by 0.6 to 1.2 V, depending on the layer, so only the mean of many is a prediction. A state's shares are as the DFT code divides it among the atoms, and another division would give other shares.", "zero_of_the_shifts": "The blank only adds HfO₂ to HfO₂, which should shift nothing, yet its vacuum step lies 0.26 ± 0.05 V from that of the stack with no layer, for an unknown cause. So the zero of these shifts is unsure by about that much, and those from the blank were mostly more negative than the measured ones.", "threshold_shift_of_all_cells_V": {"mean": -1.067, "standard_error": 0.08, "cells": 127, "mean_from_the_stack_with_no_layer": -0.805}, "r2SCAN": {"vacuum_step_hafnia_less_silica_eV": -0.926, "slab_gap_eV": 3.592, "highest_filled_state_shares": {"Si": 0.0, "O": 0.95, "Hf": 0.01, "Sr": 0.02, "In": 0.02}, "lowest_empty_state_shares": {"Si": 0.06, "O": 0.54, "Hf": 0.01, "Sr": 0.02, "In": 0.36}, "threshold_shift_V": -0.602, "largest_force_left_eV_per_angstrom": 0.118, "dopants": {"In": {"effective_coordination_number": 3.81, "oxygen_bond_angstrom": 2.043, "share_of_its_oxygens_on_Si": 0.88, "share_of_its_oxygens_on_Hf": 0.0}, "Sr": {"effective_coordination_number": 6.12, "oxygen_bond_angstrom": 2.592, "share_of_its_oxygens_on_Si": 0.5, "share_of_its_oxygens_on_Hf": 0.63}}, "Si_O_Si_bridges": 39, "oxygens_on_one_Si": 18, "O_O_bonds": 0}, "structure_from_the_learned_potentials": {"cell_angstrom": [10.5, 10.5, 29.0], "elements": "Si O O O O O O O O O Si O Si O O Si Si Si O O O O Si O O O O O Si O O Si O O O Si Si O O O O O O O O Si O Si O O Si Si Si O Si Si Si Si O O Si O O Si O O O Si O O Si O O O Hf Hf Hf O O Hf Hf O O O O Hf O O O Hf O O Hf O O O Hf O O Hf Hf Hf O Hf O O O O Hf O Hf O O O Hf Hf O O O O Hf O Hf O Hf O O O O Hf O O O O O O O Hf O O O O Hf Hf Sr In In O O Sr Sr O Sr Sr O O Sr O O O O", "tags": "10111111100010110000100100100100111111000100100010111111100011001100011121121111111122221112121212122121122122222111212221212212122211211121122211111111111111111", "positions_angstrom": [[6.268, 3.494, 13.881], [1.604, 3.578, 8.611], [8.884, 1.678, 9.623], [0.134, 3.086, 10.822], [9.502, 6.483, 12.245], [8.094, 9.726, 9.885], [9.442, 1.332, 12.219], [4.384, 5.771, 10.898], [6.751, 0.504, 11.906], [5.848, 6.997, 8.974], [1.526, 3.075, 7.078], [8.261, 9.441, 5.347], [9.013, 2.202, 13.544], [1.726, 1.472, 7.013], [10.185, 8.558, 13.59], [10.168, 2.552, 18.79], [8.939, 3.014, 5.993], [4.393, 4.19, 7.02], [9.164, 0.213, 7.47], [5.529, 4.785, 5.962], [5.513, 9.216, 10.512], [5.599, 0.946, 6.175], [9.341, 0.075, 5.852], [10.104, 1.426, 17.631], [7.541, 5.536, 7.531], [2.897, 3.779, 6.414], [4.3, 1.425, 11.962], [0.413, 10.182, 5.59], [8.28, 0.438, 8.79], [1.709, 8.488, 15.404], [4.138, 5.215, 8.253], [7.196, 8.347, 5.979], [1.284, 5.338, 10.58], [7.686, 8.625, 12.238], [0.568, 0.494, 10.069], [10.044, 1.582, 10.73], [1.38, 9.676, 9.515], [7.829, 3.318, 13.298], [1.435, 9.415, 7.83], [3.192, 10.084, 5.942], [8.231, 4.339, 5.29], [10.303, 3.021, 14.129], [5.116, 2.912, 7.716], [6.744, 0.899, 8.505], [8.402, 6.744, 9.671], [7.1, 5.345, 5.972], [7.702, 2.66, 7.017], [7.386, 6.855, 8.475], [2.89, 9.936, 10.158], [7.171, 6.848, 5.291], [1.458, 3.784, 10.182], [4.451, 6.329, 9.391], [5.463, 0.795, 12.869], [6.271, 4.034, 15.371], [4.212, 9.219, 9.51], [8.888, 7.742, 13.025], [7.002, 9.62, 11.087], [1.708, 10.411, 6.574], [7.702, 8.119, 7.508], [9.097, 1.572, 5.201], [2.893, 2.167, 12.28], [1.896, 0.965, 12.82], [4.488, 10.1, 8.171], [6.295, 1.896, 7.314], [0.784, 8.418, 10.3], [8.107, 7.388, 14.442], [5.653, 8.899, 5.997], [4.717, 10.113, 6.562], [10.487, 3.394, 6.504], [2.666, 2.998, 10.896], [4.534, 5.798, 12.552], [3.588, 7.718, 9.271], [4.75, 5.976, 23.799], [6.877, 9.566, 15.953], [5.408, 8.941, 17.296], [6.189, 9.479, 22.272], [8.46, 0.354, 16.477], [8.574, 1.184, 14.719], [0.262, 5.958, 15.543], [7.53, 0.688, 19.695], [0.113, 5.852, 18.454], [8.569, 9.454, 19.534], [4.043, 7.539, 18.139], [3.805, 5.792, 20.022], [2.308, 5.978, 23.747], [0.938, 2.478, 22.267], [10.001, 9.478, 23.798], [5.074, 0.729, 21.981], [0.959, 2.735, 19.782], [3.984, 0.398, 19.935], [5.867, 9.918, 20.093], [10.323, 7.728, 21.984], [6.171, 8.337, 14.265], [5.075, 7.727, 21.985], [4.107, 4.49, 17.842], [10.324, 4.229, 21.983], [10.367, 7.906, 15.574], [2.308, 2.478, 23.74], [6.568, 7.574, 18.171], [8.855, 4.226, 23.376], [6.192, 2.478, 22.277], [5.294, 5.876, 18.624], [10.001, 5.977, 23.798], [8.091, 7.523, 19.452], [4.898, 7.864, 15.681], [5.074, 4.227, 21.984], [2.35, 0.726, 21.785], [9.518, 3.978, 18.21], [0.94, 5.979, 22.272], [2.308, 9.482, 23.745], [3.602, 4.226, 23.373], [7.559, 2.481, 23.754], [7.602, 4.223, 21.791], [4.293, 10.463, 17.961], [2.703, 4.077, 19.424], [7.839, 4.125, 19.696], [7.602, 0.733, 21.792], [6.44, 2.486, 20.196], [7.601, 7.728, 21.791], [4.749, 9.477, 23.796], [3.602, 0.726, 23.37], [7.107, 1.047, 17.781], [6.189, 5.977, 22.274], [3.621, 2.247, 19.448], [3.603, 7.726, 23.374], [7.559, 9.481, 23.745], [2.508, 9.523, 19.825], [2.352, 4.229, 21.786], [1.244, 5.957, 20.171], [8.854, 7.727, 23.374], [10.003, 2.476, 23.796], [10.323, 0.727, 21.98], [6.559, 5.942, 20.212], [1.594, 4.631, 17.875], [4.75, 2.475, 23.799], [8.932, 2.249, 19.841], [1.319, 7.511, 18.105], [2.612, 7.476, 19.632], [7.559, 5.979, 23.747], [9.823, 9.505, 16.619], [2.72, 3.264, 13.476], [2.352, 7.727, 21.79], [0.939, 9.478, 22.271], [8.855, 0.727, 23.375], [8.304, 5.063, 16.075], [10.265, 6.684, 10.303], [1.54, 2.026, 14.715], [9.112, 5.836, 19.944], [5.754, 1.918, 14.002], [1.578, 10.172, 17.449], [2.816, 6.301, 16.111], [2.599, 1.46, 16.24], [0.926, 5.06, 13.198], [4.908, 2.393, 16.941], [6.837, 4.596, 18.07], [5.056, 9.877, 13.541], [2.219, 9.032, 13.031], [9.134, 7.003, 17.642], [3.126, 6.14, 13.286], [5.332, 4.383, 12.891], [5.545, 6.992, 12.995]]}, "structure_after_r2SCAN": {"cell_angstrom": [10.5, 10.5, 29.0], "elements": "Si O O O O O O O O O Si O Si O O Si Si Si O O O O Si O O O O O Si O O Si O O O Si Si O O O O O O O O Si O Si O O Si Si Si O Si Si Si Si O O Si O O Si O O O Si O O Si O O O Hf Hf Hf O O Hf Hf O O O O Hf O O O Hf O O Hf O O O Hf O O Hf Hf Hf O Hf O O O O Hf O Hf O O O Hf Hf O O O O Hf O Hf O Hf O O O O Hf O O O O O O O Hf O O O O Hf Hf Sr In In O O Sr Sr O Sr Sr O O Sr O O O O", "tags": "10111111100010110000100100100100111111000100100010111111100011001100011121121111111122221112121212122121122122222111212221212212122211211121122211111111111111111", "positions_angstrom": [[6.304, 3.487, 13.724], [1.604, 3.578, 8.611], [8.903, 1.705, 9.562], [0.129, 3.161, 10.766], [9.56, 6.482, 12.165], [8.12, 9.722, 9.864], [9.489, 1.339, 12.113], [4.36, 5.768, 10.845], [6.752, 0.539, 11.807], [5.848, 6.997, 8.974], [1.526, 3.075, 7.078], [8.261, 9.441, 5.347], [9.047, 2.243, 13.395], [1.726, 1.472, 7.013], [10.23, 8.567, 13.509], [10.402, 2.518, 18.478], [8.939, 3.014, 5.993], [4.393, 4.19, 7.02], [9.164, 0.213, 7.47], [5.529, 4.785, 5.962], [5.528, 9.196, 10.492], [5.599, 0.946, 6.175], [9.341, 0.075, 5.852], [10.322, 1.443, 17.269], [7.541, 5.536, 7.531], [2.897, 3.779, 6.414], [4.255, 1.41, 11.962], [0.413, 10.182, 5.59], [8.28, 0.438, 8.79], [1.844, 8.429, 15.219], [4.138, 5.215, 8.253], [7.196, 8.347, 5.979], [1.332, 5.406, 10.507], [7.725, 8.648, 12.206], [0.632, 0.582, 9.979], [10.085, 1.641, 10.644], [1.393, 9.714, 9.499], [7.844, 3.316, 13.109], [1.435, 9.415, 7.83], [3.192, 10.084, 5.942], [8.231, 4.339, 5.29], [10.286, 3.107, 14.026], [5.116, 2.912, 7.716], [6.744, 0.899, 8.505], [8.415, 6.759, 9.657], [7.1, 5.345, 5.972], [7.702, 2.66, 7.017], [7.386, 6.855, 8.475], [2.902, 9.937, 10.158], [7.171, 6.848, 5.291], [1.48, 3.839, 10.17], [4.443, 6.343, 9.363], [5.474, 0.789, 12.8], [6.328, 4.096, 15.181], [4.22, 9.219, 9.505], [8.95, 7.736, 12.954], [7.017, 9.626, 11.052], [1.708, 10.411, 6.574], [7.702, 8.119, 7.508], [9.097, 1.572, 5.201], [2.884, 2.211, 12.313], [1.825, 1.055, 12.799], [4.488, 10.1, 8.171], [6.295, 1.896, 7.314], [0.759, 8.495, 10.311], [8.181, 7.305, 14.341], [5.653, 8.899, 5.997], [4.717, 10.113, 6.562], [10.487, 3.394, 6.504], [2.664, 3.082, 10.944], [4.603, 5.765, 12.473], [3.585, 7.73, 9.238], [5.013, 5.934, 23.51], [7.042, 9.526, 15.746], [5.61, 8.949, 17.147], [6.452, 9.437, 21.983], [8.619, 0.312, 16.252], [8.621, 1.205, 14.543], [0.423, 5.883, 15.422], [7.744, 0.658, 19.42], [0.344, 5.795, 18.14], [8.782, 9.429, 19.23], [4.271, 7.55, 17.962], [4.042, 5.768, 19.775], [2.572, 5.936, 23.459], [1.202, 2.436, 21.978], [10.264, 9.436, 23.51], [5.337, 0.687, 21.692], [1.186, 2.695, 19.477], [4.155, 0.375, 19.699], [6.064, 9.888, 19.775], [10.586, 7.686, 21.695], [6.274, 8.302, 14.131], [5.338, 7.685, 21.696], [4.34, 4.457, 17.612], [10.588, 4.187, 21.694], [10.508, 7.842, 15.477], [2.572, 2.436, 23.451], [6.792, 7.537, 17.918], [9.118, 4.184, 23.087], [6.455, 2.436, 21.988], [5.52, 5.853, 18.38], [10.264, 5.935, 23.51], [8.331, 7.48, 19.161], [5.038, 7.851, 15.556], [5.338, 4.185, 21.696], [2.613, 0.684, 21.496], [9.737, 3.941, 17.92], [1.203, 5.937, 21.984], [2.572, 9.44, 23.456], [3.866, 4.184, 23.084], [7.823, 2.439, 23.466], [7.866, 4.181, 21.503], [4.433, 10.453, 17.727], [2.933, 4.059, 19.157], [8.083, 4.084, 19.406], [7.865, 0.691, 21.503], [6.696, 2.463, 19.916], [7.864, 7.686, 21.502], [5.013, 9.435, 23.507], [3.866, 0.684, 23.082], [7.276, 1.033, 17.527], [6.452, 5.935, 21.986], [3.856, 2.23, 19.244], [3.867, 7.684, 23.085], [7.822, 9.439, 23.456], [2.664, 9.482, 19.589], [2.616, 4.187, 21.497], [1.488, 5.876, 19.87], [9.117, 7.685, 23.086], [10.266, 2.434, 23.507], [10.586, 0.685, 21.692], [6.816, 5.902, 19.937], [1.828, 4.575, 17.583], [5.013, 2.433, 23.51], [9.178, 2.181, 19.525], [1.516, 7.479, 17.839], [2.813, 7.44, 19.366], [7.823, 5.937, 23.458], [10.007, 9.502, 16.414], [2.761, 3.289, 13.529], [2.615, 7.685, 21.501], [1.202, 9.436, 21.982], [9.118, 0.685, 23.086], [8.457, 4.997, 15.798], [10.294, 6.725, 10.24], [1.477, 2.108, 14.736], [9.366, 5.806, 19.643], [5.803, 1.913, 13.925], [1.783, 10.109, 17.216], [3.042, 6.264, 15.847], [2.743, 1.434, 16.049], [1.022, 5.093, 13.11], [5.028, 2.338, 16.68], [7.08, 4.59, 17.807], [5.125, 9.845, 13.439], [2.218, 9.138, 12.92], [9.362, 7.001, 17.351], [3.229, 6.111, 13.251], [5.342, 4.308, 12.711], [5.667, 6.912, 12.887]]}, "run_times": ["melt and quench of 2 cells with the learned potential PET-MAD, 64 runs (161 atoms): 3,834 to 8,552 s each on 4 vCPUs (AMD EPYC).", "r²SCAN relaxation, 128 runs (161 atoms): 103 to 1,333 s each on 16 vCPUs (AMD EPYC, Intel Xeon).", "HSE06 single point, 4 runs (161 atoms): 414 to 574 s each on 16 vCPUs (AMD EPYC)."]}